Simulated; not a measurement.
{"formula": "C12H12ClFN2O3", "space_group": "P-1", "property": "spin–orbit splittings at the band edges", "method": {"name": "r²SCAN with spin–orbit coupling", "program": "dft", "known_error": "In our tests on 11 semiconductors with no atom heavier than tellurium, r²SCAN's split-off energies were typically 5% under the measured ones (in Carrier and Wei, arXiv:cond-mat/0403409), while its gaps are usually too narrow, and its spin splittings have had only one test against measurement (Sakano et al., arXiv:1205.3005)."}, "notes": ["The bands, and so the gap, were made self-consistent with spin–orbit coupling, with no atom moved.", "The crystal has an inversion, which with time reversal keeps every level twofold, so no band's spins are split.", "Coordinates of k are in the reciprocal axes of the conventional cell.", "The remaining notes are on the crystal's structure and ground state.", "In a crystal of molecules, the gap in r²SCAN+rVV10 was typically 35 to 45% narrower than by G₀W₀ in our tests."], "structure": {"cell": {"a": 4.221, "b": 8.924, "c": 16.353, "alpha": 96.91, "beta": 91.2, "gamma": 98.24}, "sites": [["C", "2i", 0.002, 0.2201, 0.2327], ["C", "2i", 0.0984, 0.6718, 0.453], ["C", "2i", 0.1148, 0.7817, 0.8478], ["C", "2i", 0.1346, 0.8918, 0.721], ["C", "2i", 0.2051, 0.3759, 0.8034], ["C", "2i", 0.2402, 0.4603, 0.6571], ["C", "2i", 0.3241, 0.8195, 0.469], ["C", "2i", 0.363, 0.8931, 0.8799], ["C", "2i", 0.3569, 0.4703, 0.7432], ["C", "2i", 0.3719, 0.4043, 0.8887], ["C", "2i", 0.3831, 1.0032, 0.752], ["C", "2i", 0.4981, 1.0034, 0.8323], ["H", "2i", 0.0062, 0.6953, 0.8838], ["H", "2i", 0.1058, 0.3304, 0.507], ["H", "2i", 0.1994, 0.9165, 0.4621], ["H", "2i", 0.2161, 0.5731, 0.4605], ["H", "2i", 0.3369, 0.327, 0.3278], ["H", "2i", 0.304, 0.9107, 0.1435], ["H", "2i", 0.4243, 0.8325, 0.5319], ["H", "2i", 0.3976, 0.524, 0.9143], ["H", "2i", 0.3907, 0.6301, 0.1149], ["H", "2i", 0.455, 0.8926, 0.9423], ["H", "2i", 0.5204, 0.8217, 0.4265], ["H", "2i", 0.4849, 0.0884, 0.7142], ["O", "2i", 0.0196, 0.3414, 0.6322], ["O", "2i", 0.0377, 0.7156, 0.2116], ["O", "2i", 0.3446, 0.5547, 0.6114], ["N", "2i", 0.2533, 0.3281, 0.2685], ["N", "2i", 0.3998, 0.4275, 0.2256], ["Cl", "2i", 0.155, 0.2958, 0.9596], ["F", "2i", 0.0117, 0.8897, 0.6437]], "relaxed_in": "r²SCAN+rVV10", "starting_structure": "a measured one from the Crystallography Open Database"}, "values": {"r²SCAN_gap_without_the_coupling_eV": 2.16, "r²SCAN_gap_with_the_coupling_eV": 2.16, "valence_top_at": "zone-boundary point k = (0.5, −0.5, 0)", "conduction_bottom_at": "zone-boundary point k = (0, 0.5, −0.5)", "valence_spin_splitting_meV": 0, "valence_spin_splitting_coefficient_α_eV_Å": 0, "conduction_spin_splitting_meV": 0, "conduction_spin_splitting_coefficient_α_eV_Å": 0}, "ground_state": {"method": "r²SCAN+rVV10", "program": "dft", "energy_above_hull_meV_per_atom": 325, "magnetic_order": "none"}, "notes_on_the_results": {"notes": ["Without the coupling, neither edge is a threefold level that lies clear of the other bands, so no split-off energy is given.", "The remaining notes are on the crystal's structure and ground state.", "Its volume ends 9% smaller than in the measured structure from which it began. The calculation leaves out thermal and zero-point expansion."]}, "run_times": {"this_property": ["r²SCAN single point, 2 runs (62 atoms): 7 s (16 k-points) and 27 s (72 k-points) on 16 vCPUs (AMD EPYC).", "r²SCAN single point with band energies, 2 runs (62 atoms, 16 k-points): 35 s (bands at 53 k-points) and 36 s (bands at 16 k-points) on 16 vCPUs (Intel Xeon).", "r²SCAN+SOC single point with band energies (62 atoms, 16 k-points, with a search for the band edges over many further k-points): 18 s on 16 vCPUs (AMD EPYC).", "Together these used 33 vCPU-minutes."]}}